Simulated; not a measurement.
{"formula": "Gd2SBr2", "space_group": "R-3m", "property": "one free layer's structure and bands, and the energy to peel it off the crystal", "method": {"name": "r²SCAN+rVV10", "program": "dft", "known_error": "Layers with moments or a Hubbard U are all but untested against measurement, and in our tests of r²SCAN+rVV10 on others its exfoliation energies lay within the wide scatter of measurements for three crystals and 35% under the one measurement for a fourth, and of gapless layers only graphene has been compared, whose work function it put 0.3 eV too low."}, "notes": ["The layer's values leave out spin–orbit coupling.", "The free layer keeps the order of spins that it has within the crystal, and no other was tried.", "Without a Hubbard U, r²SCAN can turn an insulating oxide or halide with moments into a metal, so the real layer may have a gap.", "The crystal's spins or orbitals distort it. The bulk structure given here averages that out, but the layer keeps it, and its strain and contacts are counted from the distorted crystal.", "The shortest contact between the crystal's layers is Br–Br.", "The layer was relaxed with about 14 Å of vacuum between its images, keeping its symmetry, and wasn't tested for distortions or unstable vibrations. Its cell is converged to about 0.3% by its stress, with any steps made between relaxations in fixed cells.", "The space group and the ground state are the bulk crystal's, as are the sizes of the errors in the later notes, though their warnings about the method hold for the layer too.", "The remaining notes are on the crystal's structure and ground state.", "Without a U, r²SCAN+rVV10 can turn an insulating oxide or halide with moments into a metal."], "caution": "Some of these results are doubtful; see the notes after them.", "values": {"exfoliation_energy_meV_per_Å2": 14.5, "exfoliation_energy_meV_per_atom": 40, "layer_band_gap_eV": 0.0, "layer_states_at_fermi_level_per_eV_per_atom": 0.22, "layer_band_overlap_eV": 0.2, "layer_work_function_eV": 3.94, "layer_magnetic_order": "antiferromagnetic", "layer_thickness_between_outermost_nuclei_Å": 6.62, "layer_strain_when_freed_percent": 0.0, "layer_spacing_in_the_crystal_Å": 9.71, "shortest_contact_between_layers_Å": 3.86}, "structure": {"free_layer": {"layer_group_in_its_standard_setting": "c2/m11", "cell": {"a": 3.956, "b": 6.947, "gamma": 90.0}, "columns": ["element", "x", "y", "height_Å", "moment_within_its_sphere_μB"], "atoms": [["Gd", 0.0, 0.8301, -1.471, -7.04], ["Gd", 0.5, 0.3301, -1.471, 7.04], ["Gd", 0.0, 0.1699, 1.471, 7.04], ["Gd", 0.5, 0.6699, 1.471, -7.04], ["S", 0.0, 0.5, 0.0, 0.0], ["S", 0.5, 0.0, 0.0, 0.0], ["Br", 0.0, 0.1626, -3.311, -0.01], ["Br", 0.5, 0.6626, -3.311, 0.01], ["Br", 0.0, 0.8374, 3.311, 0.01], ["Br", 0.5, 0.3374, 3.311, -0.01]], "relaxed_in": "r²SCAN+rVV10"}, "bulk_crystal": {"cell": {"a": 3.983, "c": 29.143}, "sites": [["Gd", "6c", 0, 0, 0.3838], ["S", "3a", 0, 0, 0], ["Br", "6c", 0, 0, 0.2199]], "relaxed_in": "r²SCAN+rVV10", "starting_structure": "a calculated one from the Alexandria database"}}, "ground_state": {"method": "r²SCAN+rVV10", "program": "dft", "energy_above_hull_meV_per_atom": 0, "magnetic_order": "antiferromagnetic"}, "notes_on_the_results": {"notes": ["The layer's bands overlap only slightly, and the method makes gaps too narrow, so the real layer may have one.", "The cell given is the layer's magnetic one, with 2 times the area of its chemical cell.", "The remaining notes are on the crystal's structure and ground state.", "In its magnetic order, a distortion strains the crystal by up to 0.8% and shifts atoms by up to 0.01 Å, which is averaged out in the structure that is given.", "r²SCAN+rVV10 can choose the wrong magnetic order in a metal."]}, "run_times": {"this_property": ["r²SCAN+rVV10 single point, 7 runs (10 atoms, spin-polarised): from 10 s (112 k-points, cell with vacuum) to 97 s (784 k-points) on 16 vCPUs, summing to 4.5 min.", "r²SCAN+rVV10 relaxation in a fixed cell, 3 runs (10 atoms, 112 k-points, spin-polarised, cell with vacuum, 4 steps): 23 to 24 s each on 16 vCPUs, summing to 71 s.", "r²SCAN+rVV10 single point with band energies, 3 runs (10 atoms, 112 k-points, spin-polarised, cell with vacuum): from 16 s (bands at 15 k-points) to 28 s (bands at 124 k-points) on 16 vCPUs (AMD EPYC), summing to 62 s.", "Together these used 1.8 vCPU-hours."]}}